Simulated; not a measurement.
{"step": "the O vacancy + H₂ → 2 H on its cations", "site": "a vacancy of O", "place": "0.4 Å into the amorphous SiO₂ from interface 1, amorphous InGaZnO₄ under amorphous SiO₂", "stack": "amorphous SiO₂ on amorphous InGaZnO₄ (model 2)", "series": ["the reactions of one O vacancy (at O241, a vacancy of O) in a stack of amorphous SiO₂ on amorphous InGaZnO₄ (model 2), by the reagent", "the step the O vacancy + H₂ → 2 H on its cations, at the O vacancy of amorphous SiO₂ in a stack of amorphous SiO₂ on amorphous InGaZnO₄ (model 2), by its depth at interface 1, amorphous InGaZnO₄ under amorphous SiO₂"], "model": "The clean cell has 245 atoms and is 11.0 × 11.0 Å in the plane. It repeats 14 Å of amorphous InGaZnO₄ and 13 Å of amorphous SiO₂, with no vacuum. The periodic stack has 14 Å of amorphous InGaZnO₄ and 13 Å of amorphous SiO₂, with two abrupt interfaces and no hydrogen. Both glasses were melted and quenched together, with walls to keep their cations from mixing, on the learned potential NEP89, and then annealed on the learned potential PET-MAD, while a restraint kept the layers from polarising along the normal. This one was chosen from 8 that r²SCAN relaxed, by their energies, gaps, built-in fields and odd coordinations. r²SCAN aged it by keeping whichever of 280 local disturbances lowered it, and relaxed its atoms and its period at a fixed area. It is one model of many possible local structures.", "method": "Plane-wave PAW DFT in our DFT code, with waves that fade out about a cutoff of 510 eV and end at 561, the one k-point (¼, ¼, ¼) and 0.01 eV of Gaussian smearing. A model of springs sketched routes for this step, with its possible partners and the sides from which they meet. A learned potential followed those, and proposed 3 routes. The meta-GGA r²SCAN took a single point at each one's top, and relaxed the ends of each, with all atoms free in a fixed lattice. It ran a climbing-image nudged elastic band of five inner images on 2 of them, and the one with about the lowest top is given, with a preference for the named bonds and for low ends. That path's top came before one of its bonds broke, so it was run again for the part in which that breaks, which is the part given. The screened hybrid HSE06 then relaxed that route's ends and band again. The values in the double range-separated hybrid HISS are single points on HSE06's structures. The values in r²SCAN+rVV10 and the GGA RPBE are single points on r²SCAN's structures. The periodic images of each stage's fitted dipole are removed by this study's own model of layered dielectrics. Every functional's start, top and end were solved with a search for lower electronic states. This is one step at one site of one model, and another mechanism can be lower. The energies have no vibrations, tunnelling or temperature.", "known_errors": "Against 10 measured activation energies of H₂'s reaction with dangling bonds and of the H's loss, with zero-point terms, HSE06 was 0.35 eV off on average (16% of their size). That missed our marks, but beat predicting no change between like cases. The others' mean misses were: HISS 0.36 eV (17%), r²SCAN 0.39 eV (18%). At the Si and Ge of a channel, its barriers counted from H₂ in the gas were on average 0.33 eV too low (21%), and its energies to free an H atom 0.48 eV too high (18%). Some of the measured barriers count from H₂ dissolved in the oxide, which could move that first error by 0.1 eV (6%) either way. Those are all in Si, SiGe, SiC or SiO₂, and no other material's, passivant's or step's energy was checked. In 162 cases drawn at random, a wider search from another seed found a top over 0.1 eV lower in r²SCAN for 11, by up to 1.05 eV (65% of its barrier). In 124 cases, VASP's r²SCAN barrier on the same structures differed by 0.01 eV on average (0.9%). A site alone was relaxed once from the clean stack's structure, with no search for lower forms. ", "notes": ["In HSE06 and r²SCAN an atom over 5 Å away moves by over 0.4 Å between the ends, so the energies may include a change in the stack itself.", "This is only the part of a route in which H246–H247 breaks, and its start is a well on that route. "], "conventions": "The reaction energy is the end's less the start's. Each is this route's own local minimum, with the reactants or the products side by side, and their lowest form can lie well under it. Atoms keep their numbers in the clean stack, but for added ones and the site's own H, which follow those, and z runs across the layers. Each near atom is given in one periodic image, so a bond may cross the cell's edge. An IAO charge is an atom's charge in our DFT code's intrinsic atomic orbitals.", "bonds_in_HSE06": {"broken": ["In28–O76", "In28–O134", "In28–O204", "In28–O233", "In33–Si144", "In36–O192", "In40–O78", "Zn56–O77", "H246–H247"], "formed": ["In28–O113", "In28–O207", "In28–H246", "In33–O186", "In34–O192", "Zn56–O233", "Si144–H247"]}, "reaction_energy_eV": {"HSE06": 0.54, "HISS": 0.48}, "agreement_of_the_functionals": {"spread_of_the_barrier": "0.34 eV, or 16% of HSE06's barrier", "all_give_the_reaction_energy_one_sign": true}, "paths": {"HSE06": {"distance_along_it_angstrom": [0.0, 1.32, 3.24, 4.88, 6.32, 7.29, 8.8], "uncorrected_energy_eV": [0.0, 0.16, 1.48, 2.09, 0.78, 0.73, 0.54], "lengths_angstrom": {"In28–O76": [2.22, 2.3, 3.45, 3.76, 3.87, 4.05, 4.25], "In28–O113": [3.52, 3.47, 2.76, 2.49, 2.48, 2.34, 2.23], "In28–O134": [2.2, 2.23, 2.18, 2.34, 2.35, 2.94, 3.54], "In28–O204": [2.25, 2.3, 3.42, 4.04, 4.29, 4.62, 4.92], "In28–O207": [3.73, 3.45, 2.33, 2.32, 2.45, 2.32, 2.25], "In28–O233": [2.26, 2.2, 3.25, 3.83, 4.12, 4.38, 4.59], "In28–H246": [3.96, 3.95, 2.61, 1.88, 1.71, 1.72, 1.73], "In33–Si144": [2.64, 2.65, 2.65, 2.88, 3.35, 3.41, 3.53], "In33–O186": [2.75, 2.69, 2.57, 2.38, 2.27, 2.25, 2.29], "In33–H246": [2.84, 2.79, 2.94, 2.86, 3.1, 2.97, 2.44], "In34–O192": [2.98, 2.78, 2.63, 2.42, 2.4, 2.36, 2.37], "In36–O192": [2.17, 2.24, 2.47, 2.86, 3.02, 3.1, 3.07], "In40–O78": [2.43, 2.42, 2.54, 2.68, 2.83, 2.82, 2.8], "Zn56–O77": [2.11, 2.18, 2.93, 2.97, 3.05, 3.0, 2.93], "Zn56–O233": [3.42, 3.15, 2.21, 2.15, 2.15, 2.11, 2.11], "Si144–H247": [3.37, 3.16, 2.81, 1.9, 1.5, 1.49, 1.48], "H246–H247": [0.74, 0.74, 0.75, 0.93, 2.24, 2.31, 2.23]}}}, "electrons_in_HSE06": {"gap of amorphous InGaZnO₄, eV": 2.62, "start": {"iao_charges": {"H246": -0.02, "H247": 0.03, "Si144": 1.4, "In28": 1.28, "In33": 0.84}, "localised orbitals over the valence edge of amorphous InGaZnO₄": [{"eV": 0.48, "spin": "both", "filling": 1.0, "largest_shares": {"Si144": 0.26, "In33": 0.21, "O78": 0.1, "O243": 0.08}}]}, "top": {"iao_charges": {"H246": -0.13, "H247": 0.03, "Si144": 1.42, "In28": 1.19, "In33": 1.02}, "localised orbitals over the valence edge of amorphous InGaZnO₄": [{"eV": 0.69, "spin": "both", "filling": 1.0, "largest_shares": {"Si144": 0.17, "H246": 0.16, "H247": 0.13, "In33": 0.08}}, {"eV": 4.51, "spin": "both", "filling": 0.0, "largest_shares": {"In28": 0.13, "O180": 0.04, "O120": 0.04, "H247": 0.04}}]}, "end": {"iao_charges": {"H246": -0.21, "H247": -0.24, "Si144": 1.64, "In28": 1.07, "In33": 1.22}}}, "ends_in_HSE06": {"start": [{"atom": "H246", "bonds_angstrom": {"H247": 0.745}}, {"atom": "H247", "bonds_angstrom": {"H246": 0.745}}, {"atom": "Si144", "bonds_angstrom": {"O195": 1.618, "O243": 1.629, "O184": 1.638, "In33": 2.645}, "bond_angles_degrees": [98.6, 104.5, 107.2, 110.5, 115.2, 120.3]}, {"atom": "In28", "bonds_angstrom": {"O120": 2.094, "O180": 2.112, "O134": 2.196, "O76": 2.221, "O204": 2.253, "O233": 2.263}}, {"atom": "In33", "bonds_angstrom": {"O106": 2.122, "O122": 2.23, "O78": 2.245, "O79": 2.358, "Si144": 2.645}}], "end": [{"atom": "H246", "bonds_angstrom": {"In28": 1.732}}, {"atom": "H247", "bonds_angstrom": {"Si144": 1.48}}, {"atom": "Si144", "bonds_angstrom": {"H247": 1.48, "O243": 1.594, "O184": 1.605, "O195": 1.629}, "bond_angles_degrees": [104.7, 104.8, 105.8, 109.1, 114.1, 117.1]}, {"atom": "In28", "bonds_angstrom": {"H246": 1.732, "O120": 2.055, "O180": 2.112, "O113": 2.231, "O207": 2.251}}, {"atom": "In33", "bonds_angstrom": {"O106": 2.086, "O122": 2.098, "O79": 2.15, "O78": 2.152, "O186": 2.292}}]}, "near_atoms_in_HSE06_angstrom": {"start": {"H247": [-0.56, -1.59, -0.11], "H246": [-0.46, -1.35, -0.81], "Si144": [0.37, 1.45, 1.03], "In33": [1.41, 0.73, -1.3], "O195": [0.17, 0.36, 2.21], "In28": [-4.23, -1.12, 0.4], "O184": [-1.08, 2.22, 0.93], "O106": [0.99, -0.95, -2.52], "O207": [-0.95, -1.92, 2.0], "O113": [-2.22, 0.01, -2.28], "O78": [0.22, 2.14, -2.57], "O186": [3.03, -1.32, -0.47], "O180": [-3.08, 0.56, 0.94], "Si153": [-0.22, -0.95, 3.04], "Zn44": [1.8, -2.37, -1.53], "O243": [1.53, 2.48, 1.51], "Si151": [-2.48, 1.87, 1.7], "O79": [3.3, 1.67, -0.24], "Zn58": [-3.28, 1.16, -1.05], "O120": [-3.25, -2.24, -1.08], "Ga6": [-2.38, -1.78, -2.59], "Si174": [3.1, 2.11, 1.29], "In34": [-0.6, 3.88, -1.66], "O122": [2.83, 1.35, -2.9], "Si168": [-1.86, -3.24, 1.82], "O218": [-1.1, -4.15, 0.73], "O134": [-3.38, -2.9, 1.37], "O98": [0.27, 4.68, -0.04], "O204": [4.89, -0.96, 1.62], "In24": [4.58, 2.12, -1.82], "In40": [1.96, 3.17, -3.92], "O192": [-3.03, 5.01, -0.35], "O76": [-5.04, 0.26, -1.14], "O233": [5.27, -2.74, -0.1], "In36": [-4.01, -4.06, -0.36], "Zn56": [-5.18, -0.7, -2.78], "O77": [5.39, 1.13, -3.74]}, "top, those over 0.1 Å from the start": {"H247": [0.0, 0.0, 0.0], "H246": [-0.54, -0.75, -0.11], "Si144": [0.42, 1.42, 1.18], "In33": [1.57, 0.74, -1.36], "O195": [0.19, 0.3, 2.35], "In28": [-2.35, -1.11, 0.25], "O184": [-0.99, 2.24, 1.04], "O106": [0.89, -0.95, -2.48], "O207": [-1.1, -1.94, 2.03], "O113": [-2.26, -0.07, -2.01], "O78": [0.14, 2.08, -2.35], "O186": [2.93, -1.04, -0.57], "O180": [-3.07, 0.66, 0.94], "Si153": [-0.28, -1.02, 3.12], "O79": [3.17, 1.88, -0.37], "Zn58": [-3.63, 1.24, -1.1], "O120": [-3.01, -2.39, -1.14], "Ga6": [-2.41, -1.75, -2.76], "Si174": [3.16, 2.31, 1.18], "In34": [-0.7, 3.87, -1.51], "O122": [2.76, 1.4, -3.0], "Si168": [-1.83, -3.43, 1.91], "O218": [-0.89, -4.3, 0.96], "O134": [-3.24, -3.02, 1.28], "O98": [0.52, 4.66, -0.07], "O204": [4.83, -0.86, 1.54], "In24": [4.58, 2.18, -1.99], "O192": [-2.67, 4.81, -0.48], "O76": [-5.33, 0.5, -1.39], "O233": [5.15, -2.41, -0.62], "In36": [-4.28, -3.82, -0.38], "Zn56": [-5.52, -1.14, -2.32], "O77": [5.22, 1.31, -3.98]}, "end, those over 0.1 Å from the start": {"H247": [0.37, 1.38, 0.16], "H246": [0.2, -0.83, -0.15], "Si144": [0.28, 1.81, 1.57], "In33": [1.64, 0.64, -1.47], "O195": [0.03, 0.43, 2.41], "In28": [-1.52, -0.82, -0.01], "O184": [-1.05, 2.71, 1.64], "O207": [-1.28, -1.83, 1.98], "O113": [-2.15, -0.11, -2.03], "O78": [0.17, 2.0, -2.28], "O186": [2.95, -1.03, -0.62], "O180": [-2.65, 0.79, 0.78], "Si153": [-0.4, -0.98, 3.1], "O243": [1.63, 2.6, 1.87], "Si151": [-2.52, 2.01, 1.84], "O79": [2.98, 1.86, -0.32], "Zn58": [-3.58, 1.2, -1.07], "O120": [-2.64, -2.34, -0.82], "Ga6": [-2.4, -1.88, -2.58], "Si174": [3.11, 2.34, 1.22], "In34": [-0.69, 3.84, -1.52], "O122": [2.81, 1.4, -3.04], "Si168": [-1.92, -3.4, 1.92], "O218": [-0.92, -4.21, 0.97], "O134": [-3.44, -3.37, 1.51], "O98": [0.45, 4.66, -0.04], "O204": [4.81, -0.84, 1.54], "In24": [4.58, 2.19, -1.95], "In40": [2.02, 3.22, -3.99], "O192": [-2.64, 4.66, -0.44], "O76": [-5.32, 0.54, -1.36], "O233": [5.19, -2.35, -0.64], "In36": [-4.18, -3.69, -0.33], "Zn56": [-5.51, -1.1, -2.31], "O77": [5.26, 1.3, -3.98]}}, "run_times": ["r²SCAN relaxation in our DFT code (245 atoms): 64 s on 16 vCPUs (AMD EPYC).", "r²SCAN single point with a search for lower states in our DFT code, 2 runs (244 to 245 atoms): 119 to 165 s each on 16 vCPUs (AMD EPYC).", "sketches of the reaction's routes from a model of springs: 5 s on 2 vCPUs (AMD EPYC).", "searches for saddles and their ends with a learned potential, and not DFT (246 atoms): 109 s on one shared H100.", "r²SCAN single point in our DFT code, 3 runs (246 atoms): 47 to 76 s each on 16 vCPUs (AMD EPYC).", "r²SCAN relaxation of a reaction's end in our DFT code, 9 runs (244 to 246 atoms): 83 to 498 s each on 16 vCPUs (AMD EPYC, Intel Xeon).", "r²SCAN elastic band in our DFT code, 2 runs (246 atoms): 1,259 to 3,349 s each on 16 vCPUs (AMD EPYC).", "r²SCAN relaxation of a reaction's end in our DFT code, 2 runs (246 atoms): 16 to 19 s each on one H100.", "r²SCAN elastic band in our DFT code (246 atoms): 75 s on one H100.", "r²SCAN single point with a search for lower states in our DFT code, 3 runs (246 atoms): 20 to 22 s each on one H100.", "HSE06 relaxation in our DFT code (245 atoms): 499 s on 16 vCPUs (AMD EPYC).", "HSE06 single point with a search for lower states in our DFT code, 2 runs (244 to 245 atoms): 32 to 36 s each on one H200.", "HSE06 relaxation of a reaction's end in our DFT code, 2 runs (246 atoms): 21 to 33 s each on one H100.", "HSE06 elastic band in our DFT code (246 atoms): 213 s on one H100.", "HSE06 single point with a search for lower states in our DFT code, 3 runs (246 atoms): 39 to 52 s each on one H100.", "HSE06 relaxation of a reaction's end in our DFT code (244 atoms): 18 s on one H200.", "HISS single point with a search for lower states in our DFT code, 4 runs (244 to 246 atoms): 55 to 80 s each on one H100.", "HISS single point with a search for lower states in our DFT code (245 atoms): 61 s on one H200.", "RPBE single point with a search for lower states in our DFT code, 3 runs (246 atoms): 13 to 15 s each on one H100.", "RPBE single point with a search for lower states in our DFT code, 2 runs (244 to 245 atoms): 85 to 133 s each on 16 vCPUs (AMD EPYC, Intel Xeon).", "r²SCAN+rVV10 single point with a search for lower states in our DFT code, 3 runs (246 atoms): 13 to 16 s each on one H100.", "r²SCAN+rVV10 single point with a search for lower states in our DFT code, 2 runs (244 to 245 atoms): 113 to 176 s each on 16 vCPUs (AMD EPYC).", "r²SCAN displacements of hydrogen in our DFT code, 3 runs (246 atoms): 385 to 621 s each on 16 vCPUs (AMD EPYC, Intel Xeon)."]}